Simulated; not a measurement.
{"formula": "Zr(HPO4)2·H2O", "space_group": "P2_1/c", "property": "relaxed structure and formation energy", "method": {"name": "r²SCAN+rVV10", "program": "dft", "known_error": "On layered crystals in our tests, it missed measured formation enthalpies by 0.08 eV per atom and volumes by 1.9% on average. Its competing phases and elements may have used any of our builds. Put on one zero, their energies agreed within 0.13 meV per atom in nine of ten, but about one magnetic run in fifty ended in another state."}, "notes": ["The hull is built from a list of measured and predicted phases of these elements, in the same method. Most of those were relaxed by a learned potential and then loosely by DFT, which in a few left the potential's cell as it was.", "In our tests the cohesive energies of 22 transition metals missed by 0.4 eV per atom on average, and a compound carries its elements' errors in proportion.", "The formation energy leaves out zero-point energy, which matters with so much hydrogen.", "A label such as H1 counts that element's sites, in the structure's order.", "The relaxed crystal is itself among the listed phases, one from the Materials Project.", "The gap in r²SCAN+rVV10 is typically 20 to 30% too narrow, by our tests."], "caution": "Some of these results are doubtful; see the notes after them.", "values": {"formation_energy_eV_per_atom": -2.216, "energy_above_hull_meV_per_atom": 0, "cohesive_energy_eV_per_atom": 5.22, "band_gap_eV": 5.56, "gap_is_direct": false, "least_direct_gap_eV": 5.62, "density_g_per_cm3": 2.92, "volume_Å3_per_atom": 10.72, "magnetic_order": "none", "dimensions_of_bonding": 2, "is_polar": false, "nearest_neighbours_Å": {"H–O": 0.97, "P–O": 1.52, "Zr–O": 2.06}, "neighbours": {"Zr": "6 O at 2.06 to 2.09 Å [ZrO₆ octahedron]", "H1": "1 O at 0.99 Å, facing 1 O at 1.76 Å (O–H···O 174°)", "H2": "1 O at 0.97 Å, facing 1 O at 2.12 Å (O–H···O 170°)", "H3": "1 O at 0.97 Å, facing 1 O at 2.31 Å (O–H···O 122°)", "H4": "1 O at 0.99 Å, facing 1 O at 1.72 Å (O–H···O 179°)", "P1 and P2": "4 O at 1.52 to 1.57 Å", "O1, O3, O4, O6, O7 and O8": "1 P at 1.52 to 1.53 Å and 1 Zr at 2.06 to 2.09 Å (P–O–Zr 140 to 150°)", "O2 and O9": "1 H at 0.99 Å and 1 P at 1.56 to 1.57 Å", "O5": "2 H at 0.97 Å (105° apart)"}, "lowest_mixture_of_other_formulas": [{"formula": "Zr(HPO4)2", "space_group": "I4_1cd", "share_of_atoms": 0.812, "formation_energy_eV_per_atom": -2.464, "structure_is_from": "the Materials Project"}, {"formula": "H2O", "space_group": "R-3", "share_of_atoms": 0.188, "formation_energy_eV_per_atom": -1.067, "structure_is_from": "the Materials Project"}], "energy_above_that_mixture_meV_per_atom": -13}, "measured": ["Measured: density 2.72 g/cm³ (α).", "Measured: formation enthalpy -827.8 kcal/mol for Zr(HPO4)2(H2O) (α, 298 K, fully crystalline, precipitated very slowly from HF, solution calorimetry).", "Measured: formation enthalpy -2.2437 eV/atom (298 K).", "Measured: formation enthalpy -3463.7 kJ/mol for Zr(HPO4)2(H2O) (298 K)."], "structure": {"cell": {"a": 8.9, "b": 5.168, "c": 16.02, "beta": 111.43}, "sites": [["Zr", "4e", 0.24, 0.2455, 0.487], ["H", "4e", 0.1635, 0.0747, 0.2412], ["H", "4e", 0.2012, 0.6153, 0.2521], ["H", "4e", 0.3114, 0.7207, 0.831], ["H", "4e", 0.4251, 0.7374, 0.7307], ["P", "4e", -0.0044, 0.7452, 0.3827], ["P", "4e", 0.4718, 0.7393, 0.6067], ["O", "4e", 0.0504, 0.0251, 0.4017], ["O", "4e", 0.1025, 0.238, 0.2211], ["O", "4e", 0.1149, 0.1637, 0.0686], ["O", "4e", 0.1405, 0.5631, 0.406], ["O", "4e", 0.2642, 0.7258, 0.766], ["O", "4e", 0.3274, 0.5835, 0.0625], ["O", "4e", 0.3785, 0.1633, 0.4091], ["O", "4e", 0.4324, 0.038, 0.0723], ["O", "4e", 0.482, 0.2466, 0.7896]], "relaxed_in": "r²SCAN+rVV10", "before_relaxation": {"source": "a calculated one from the Materials Project", "space_group": "P2_1/c", "cell": {"a": 9.298, "b": 5.398, "c": 17.123, "beta": 110.69}, "sites": [["Zr", "4e", 0.2392, 0.247, 0.4862], ["H", "4e", 0.1566, 0.0904, 0.2264], ["H", "4e", 0.1954, 0.6508, 0.2448], ["H", "4e", 0.2998, 0.691, 0.819], ["H", "4e", 0.4245, 0.7292, 0.7179], ["P", "4e", 0.0017, 0.7482, 0.3905], ["P", "4e", 0.4677, 0.7433, 0.5992], ["O", "4e", 0.0767, 0.0049, 0.4056], ["O", "4e", 0.0971, 0.2464, 0.2064], ["O", "4e", 0.1057, 0.2096, 0.0601], ["O", "4e", 0.1234, 0.5423, 0.4101], ["O", "4e", 0.2596, 0.6995, 0.758], ["O", "4e", 0.3488, 0.5536, 0.0598], ["O", "4e", 0.3791, 0.2032, 0.4131], ["O", "4e", 0.4038, 0.012, 0.0648], ["O", "4e", 0.4885, 0.2469, 0.8028]]}}, "notes_on_the_results": {"notes": ["DFT reaches this structure both by itself and after a learned potential has taken the relaxation's first steps. No distortion of lower symmetry was looked for, except any that an order of spins or orbitals brings, so the crystal may be unstable against one.", "Through its 6 O, Zr shares corners with 6 P. Through its 4 O, each P shares corners with 3 Zr.", "The strongest bonds, judged by their lengths, form layers and separate H₂O groups, and the shortest contact between those is H–O at 1.72 Å. Between atoms other than H it is O–O at 2.72 Å.", "The formation energy is relative to ω-Zr (lower in r²SCAN+rVV10 than its usual form), H₂ molecules, black P (measured enthalpies usually start from red P or else from white P, which lies higher) and O₂ molecules.", "Learned potentials relaxed some other structures of this formula and put them higher, and DFT didn't calculate them, so one may still be lower.", "No moments survive from a start with parallel spins.", "The band gap is indirect, from Γ to the zone-boundary point k = (0.5, 0.5, 0). The least direct gap lies at Γ. Here k is in the reciprocal axes of the conventional cell."]}, "run_times": {"relaxation_and_ground_state": ["The learned potential PET-MAD, first guess at the structure, which DFT may not use (64 atoms): 29 s on 4 vCPUs (AMD EPYC).", "r²SCAN+rVV10 single point, 2 runs (64 atoms, spin-polarised): 13 s (12 k-points) and 14 s (18 k-points) on 16 vCPUs (AMD EPYC).", "r²SCAN+rVV10 relaxation, 4 runs (64 atoms): from 7 s (8 k-points, 2 steps) to 33 s (18 k-points, 10 steps) on 16 vCPUs (AMD EPYC), summing to 72 s.", "r²SCAN+rVV10 single point with band energies, 2 runs (64 atoms, 18 k-points): 21 s (bands at 21 k-points) and 24 s (bands at 43 k-points) on 16 vCPUs (AMD EPYC).", "Together these used 40 vCPU-minutes."]}}